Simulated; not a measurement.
{"formula": "Li3TlTiS4", "space_group": "P-43m", "property": "doping limits", "method": {"name": "r²SCAN+rVV10 supercells of the charged native defects, at one k-point, corrected for their size, and set against HSE06's band edges", "program": "VASP 6.6.1, with our DFT code for the band edges and the permittivity, and pydefect 0.10.1 for the correction", "known_error": "Where two crystals' limits differed by 0.75 eV or more, the one with the lower value had reached the higher measured carrier density in 26 of 26 p-type pairs, mostly against three oxides, and 36 of 47 n-type ones, and in wide gaps the limits can be too hopeful by 0.7 eV or more."}, "notes": ["A limit is the Fermi level at which the first of these native defects costs nothing, and says nothing of whether a dopant dissolves or is shallow.", "The remaining notes are on the crystal's structure and ground state.", "The gap in r²SCAN+rVV10 is typically 20 to 30% too narrow, by our tests."], "structure": {"cell": {"a": 6.075}, "sites": [["Li", "3c", 0, 0.5, 0.5], ["Tl", "1a", 0, 0, 0], ["Ti", "1b", 0.5, 0.5, 0.5], ["S", "4e", 0.2869, 0.2869, 0.2869]], "relaxed_in": "r²SCAN+rVV10", "starting_structure": "a calculated one, made by putting other elements into a structure from the Materials Project or the Crystallography Open Database and relaxing it with the learned potential PET-OMat"}, "values": {"host_band_gap_eV": 3.6, "p_type_limit_above_valence_band_eV": 1.27, "n_type_limit_below_conduction_band_eV": 0.82, "growth_for_these_limits": "the best for each doping"}, "ground_state": {"method": "r²SCAN+rVV10", "program": "our DFT code", "energy_above_hull_meV_per_atom": 75, "magnetic_order": "none"}, "notes_on_the_results": {"notes": ["The limits are from vacancies of Li, Tl, Ti and S; the vacancy of a whole TiS₄ ion; interstitial Li, Tl, Ti and S; the antisites S on Li, S on Ti, S on Tl, Li on S, Ti on S, Ti on Li, Ti on Tl, Tl on S and Li on Ti. Net charges are in brackets, with any spin. With its electrons paired, each is taken at its usual charges, or, if it has none, at growing charges of both signs, up to one that is too great for it, and beyond 4 only as far as its ions' full charges lead. Unpaired electrons are tried where one of those states has a level for them. A listed state needn't be the defect's stable one anywhere in the gap, and at a high charge may include carriers that the host traps beside it. No molecular ion was calculated as an interstitial. The supercell has 54 atoms, and its images lie 10.5 Å apart. There, at one mean-value k-point, away from Γ, VASP relaxed 104 defect structures with PBEsol, and then, with r²SCAN+rVV10, each defect's best at each charge that it held. A relaxation stops, often at its first step in the second functional, once it is predicted to gain under 4 meV more in the first or 8 meV in the second, and that gain is counted. One that runs out of steps may have up to 50 meV left. The size correction (after Kumagai and Oba) uses a static permittivity of 7.6.", "Aligned by the mean electrostatic potential, HSE06's valence-band top lies 0.31 eV below r²SCAN+rVV10's, and its conduction-band bottom 0.39 eV above r²SCAN+rVV10's, whose gap is 2.91 eV with the supercell's settings. These values leave out spin–orbit coupling, which narrows the ground state's gap by 0.07 eV. HSE06 can make a gap this wide too narrow, and both limits too hopeful. In our tests the limits were up to 0.7 eV too hopeful in main-group oxides and nitrides, and the gaps fell shortest in salts, while those of titanates and a tantalate were about right. The chemical potentials are bounded by the crystal's competing phases, calculated in our DFT code with r²SCAN+rVV10 at 0 K. Any lower form of its own formula is ignored. These energies put the crystal 75 meV per atom above its competing phases of other formulas, so it is taken as level with them, which narrows the chemical potentials' range or fixes them. No growth is in equilibrium with so unstable a crystal. Its own atoms' chemical potentials are on average 0.07 eV higher than those that are used, and one element's may be many times that, which could shift a limit either way.", "p-type limit: 1.27 eV, counted from the valence-band top into the gap. With the Fermi level there, interstitial Li (+) costs nothing. This is with chemical potentials, counted from the elements at 0 K, of −2.22 eV for Li, −0.61 eV for Tl, −4.70 eV for Ti and −0.08 eV for S, in equilibrium with solid Li₂S from the Materials Project, solid Li₂TiS₃ from Alexandria, solid Tl₄TiS₄ from the Materials Project and solid LiTlS₂ (structure by analogy). The limit depends on how stable solid Li₂TiS₃ and solid LiTlS₂ really are, for which only a predicted structure was used.", "In that growth, with the Fermi level at the valence-band top, the formation energies, in the order in which the donors would pin it, are −1.27 eV for interstitial Li (+), −0.68 eV for interstitial Tl (+), −1.14 eV for S on Ti (2+), −1.05 eV for interstitial Tl (2+, spin 1/2), −1.33 eV for interstitial Tl (3+), −0.66 eV for interstitial Ti (4+), −0.45 eV for interstitial Ti (3+, spin 1/2), −0.19 eV for Ti on Li (3+), −0.12 eV for Tl on S (3+), 0.06 eV for Ti on Li (2+, spin 1/2), 0.07 eV for S on Li (2+, spin 1/2), 0.05 eV for S on Ti (+, spin 1/2), 0.48 eV for S on Li (3+), 0.66 eV for Li on S (3+), 0.56 eV for Tl on S (2+, spin 1/2), 0.38 eV for S on Li (+), 0.78 eV for the S vacancy (2+), 1.71 eV for the TiS₄ vacancy (4+), 0.95 eV for Li on S (2+, spin 1/2), 2.18 eV for the TiS₄ vacancy (3+, spin 1/2), 1.25 eV for S on Tl (+), 4.06 eV for Ti on S (3+, spin 1/2), 1.46 eV for the S vacancy (+, spin 1/2), 2.53 eV for Tl on S (+), 5.33 eV for Ti on S (2+, spin 1), 3.06 eV for Li on S (+) and 7.27 eV for Ti on S (+, spin 3/2). Where a defect costs more at a greater charge, by these energies it never takes that charge with the Fermi level in the gap. For S on Tl (3+), S on Tl (2+), a lower form of Li on S (3+), Ti on S (4+), Ti on S (6+), Ti on Tl (3+) and a lower form of Tl on S (3+) there is only a rough estimate from PBEsol, by which each would pin the Fermi level later. Interstitial Li (+) has 4 S at 2.57 Å.", "n-type limit: 0.82 eV, counted from the conduction-band bottom into the gap. With the Fermi level there, the Tl vacancy (−) costs nothing. This is with chemical potentials, counted from the elements at 0 K, of −1.74 eV for Li, −0.13 eV for Tl, −2.76 eV for Ti and −1.05 eV for S, in equilibrium with solid Li₂S from the Materials Project, solid Li₂TiS₃ from Alexandria, solid Tl₄TiS₄ from the Materials Project and solid LiTiS₂ from the Materials Project. The limit depends on how stable solid Li₂TiS₃ really is, for which only a predicted structure was used.", "In that growth, with the Fermi level at the conduction-band bottom, the formation energies, in the order in which the acceptors would pin it, are −0.82 eV for the Tl vacancy (−), −0.59 eV for the Li vacancy (−), −0.65 eV for S on Li (3−), −0.57 eV for Li on Ti (3−), −0.21 eV for interstitial S (2−), 0.14 eV for S on Li (2−, spin 1/2), 0.61 eV for the Ti vacancy (4−), 0.60 eV for Li on Ti (2−, spin 1/2), 1.10 eV for the Ti vacancy (3−, spin 1/2), 1.25 eV for S on Ti (3−, spin 1/2), 0.47 eV for S on Li (−), 1.92 eV for S on Ti (2−), 3.05 eV for Tl on S (3−), 1.19 eV for interstitial S (−, spin 1/2), 2.85 eV for Tl on S (2−, spin 1/2), 2.94 eV for Tl on S (−, spin 1), 3.11 eV for S on Ti (−, spin 1/2), 6.55 eV for Ti on S (2−, spin 1), 5.81 eV for Li on S (−) and 6.19 eV for Ti on S (−, spin 1/2). Where a defect costs more at a greater charge, by these energies it never takes that charge with the Fermi level in the gap. For S on Ti (4−) there is only a rough estimate from PBEsol, by which it would pin the Fermi level later. Around the Tl vacancy (−), its 4 nearest S (at first 3.02 Å away) move about 0.05 Å inwards.", "S on Ti (4+) and S on Ti (3+) are left out, since each doesn't hold that charge here, and takes electrons from the valence band or from distant atoms. The S vacancy (2−), the S vacancy (−), S on Ti (6−), S on Ti (5−), Li on S (3−), Li on S (2−), Ti on S (4−) and Ti on S (3−) are left out, since each doesn't hold that charge here, and gives electrons to the conduction band or to distant atoms. Whether a defect holds a charge was tested only in PBEsol or r²SCAN, so a state that is left out might be held with the Fermi level between r²SCAN's band edge and HSE06's. A hole or an electron in a wide orbital that is made of a band's own states is taken to move with that band's edge from r²SCAN to HSE06. The formation energies above include that change, which is 0.31 eV for S on Li (2+, spin 1/2), 0.77 eV for Li on S (−) and 0.39 eV for Ti on S (2−, spin 1)."]}, "run_times": {"this_property": ["Our DFT code, r²SCAN single point, 2 runs (9 atoms): 7 s (256 k-points) and 8 s (54 k-points) on 4 vCPUs (AMD EPYC).", "Our DFT code, r²SCAN single point with band energies, 3 runs (9 atoms): from 8 s (54 k-points, bands at 19 k-points) to 8 s (5×5×5 k-mesh, bands at 4 k-points) on 4 vCPUs, summing to 24 s.", "Our DFT code, HSE06 single point with band energies, 2 runs (9 atoms, 54 k-points): 23 s (bands at 2 k-points) and 30 s (bands at 1 k-point) on 16 vCPUs (Intel Xeon).", "Our DFT code, r²SCAN DFPT Γ-point phonons, permittivity and Born charges with their ground state (9 atoms, 5×5×5 k-mesh, further k-points of its own for the field's response): 20 s on 16 vCPUs (Intel Xeon).", "pydefect, finite-size charge corrections, 160 runs: 2 to 4 s each on 4 vCPUs, summing to 6.0 min.", "Its runs, timed or not, include those on the perfect crystal, and any on an element, but not those behind its hull of competing phases."]}}